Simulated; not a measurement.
{"material": "amorphous SiO₂/largely crystalline HfO₂ with an oxide layer of 75% Sr and 25% Al", "family": "dipole layers between amorphous silica and largely crystalline hafnia", "design": {"dopant": "Al", "codopant": "Sr", "share": 75}, "added_cations_1e14_per_cm2": {"Al": 1.81, "Sr": 5.44}, "method": "Learned potentials made this structure. NEP89 quenched the two films, and PET-MAD relaxed them, and then, with every mass set to 25 u, melted the middle of the stack at 5000 K, held it at 3200 K for 4.5 ps, cooled it to 1400 K in 9 ps and then to 100 K, and relaxed it. r²SCAN at 500 eV (PAW, Γ point, dipole correction) then relaxed it for up to 12 steps, towards 0.12 eV/Å. Atoms tagged 0 stayed where the potentials put them, and those tagged 2 moved as one body. The undoped stacks' and crystalline oxides' values were calculated beforehand in the DFT code, with the same PAW files. A threshold shift is the vacuum step of a blank, which is the same stack with a layer of HfO₂, less this stack's.", "check_against_measurements": "This method missed its check: for six elements, differences between mean shifts were 0.32 V off, where 0.25 was allowed and predicting no change gives 0.44. That supports a large change's direction, and not its size. The other quantities are unchecked. Measured with Al alone, in other stacks: +40 mV for each 10¹⁴/cm² (Suarez-Segovia et al., IEEE Electron Device Letters), and +0.12 V for 0.56 nm of its oxide (Zheng et al., IEEE Transactions on Electron Devices, 2022). Measured with Sr alone, in other stacks: the most negative of five caps of unknown dose (Kirsch et al., Applied Physics Letters, 2008), whose shifts were 0.25 to 0.6 V in size (Sivasubramani et al., VLSI Symposium 2007).", "limits": "There is no silicon channel, gate metal or fixed charge, and the layer was put at the interface by hand. The potentials have no explicit long-range electrostatics. PET-MAD's energies favour large dipoles more than r²SCAN's do, so it probably exaggerates differences between layers. The slab's free faces can set its gap. The melt's height is fixed by an assumed volume for each oxide, which the added thickness mostly repeats.", "note": "This is one small glass. Its step scatters from glass to glass by 0.6 to 1.2 V, depending on the layer, so only the mean of many is a prediction. A state's shares are as the DFT code divides it among the atoms, and another division would give other shares.", "zero_of_the_shifts": "The blank only adds HfO₂ to HfO₂, which should shift nothing, yet its vacuum step lies 0.26 ± 0.05 V from that of the stack with no layer, for an unknown cause. So the zero of these shifts is unsure by about that much, and those from the blank were mostly more negative than the measured ones.", "threshold_shift_of_all_cells_V": {"mean": -0.864, "standard_error": 0.083, "cells": 128, "mean_from_the_stack_with_no_layer": -0.599}, "r2SCAN": {"vacuum_step_hafnia_less_silica_eV": -1.56, "slab_gap_eV": 4.036, "highest_filled_state_shares": {"O": 0.95, "Si": 0.04, "Hf": 0.0, "Al": 0.0, "Sr": 0.01}, "lowest_empty_state_shares": {"O": 0.45, "Si": 0.0, "Hf": 0.54, "Al": 0.0, "Sr": 0.0}, "threshold_shift_V": 0.544, "largest_force_left_eV_per_angstrom": 0.1, "dopants": {"Al": {"effective_coordination_number": 4.4, "oxygen_bond_angstrom": 1.817, "share_of_its_oxygens_on_Si": 0.38, "share_of_its_oxygens_on_Hf": 0.62}, "Sr": {"effective_coordination_number": 5.37, "oxygen_bond_angstrom": 2.543, "share_of_its_oxygens_on_Si": 0.69, "share_of_its_oxygens_on_Hf": 0.42}}, "Si_O_Si_bridges": 40, "oxygens_on_one_Si": 17, "O_O_bonds": 0}, "structure_from_the_learned_potentials": {"cell_angstrom": [10.5, 10.5, 29.0], "elements": "O Si O O O Si Si Si Si O O Si O O O O Si O O O O O O Si O Si O O O O O Si O O O O Si O O Si O O Si O Si Si O O O Si Si Si Si O Si Si O Si O O O Si Si O O O O O O O O O O Hf O O O Hf Hf Hf O O O Hf O O O O Hf Hf Hf Hf O Hf Hf O O O O O Hf Hf O O O Hf Hf Hf O O O O O O O Hf O O O O O O O Hf O O Hf Hf Hf O O Hf O O O O Hf O O O O O O Hf Al Al Sr O O Sr O O O Sr Sr O O O O Sr Sr", "tags": "10011101111111000001100011010111011110101011100001010001110100000111000122221112212121111111212211222121222122221112111221121212211122112211221211111111111111111", "positions_angstrom": [[4.894, 0.592, 11.932], [4.524, 10.298, 5.856], [1.972, 4.996, 6.402], [3.376, 0.096, 9.825], [2.263, 4.182, 10.84], [4.637, 4.387, 14.152], [3.104, 3.962, 6.972], [0.661, 8.471, 12.078], [6.443, 7.831, 10.23], [0.85, 8.134, 10.495], [0.087, 7.246, 12.97], [7.479, 9.114, 16.297], [2.581, 1.808, 11.86], [7.727, 0.347, 12.456], [4.598, 0.019, 7.494], [3.506, 0.895, 5.193], [0.924, 6.164, 6.867], [7.426, 4.479, 6.249], [9.435, 8.549, 8.566], [10.159, 5.336, 15.454], [6.857, 6.668, 9.148], [1.912, 10.171, 6.798], [0.801, 6.593, 8.436], [9.848, 1.529, 6.2], [9.18, 2.806, 16.224], [10.329, 3.992, 16.283], [3.828, 8.836, 5.632], [7.62, 8.71, 10.897], [4.62, 3.964, 6.305], [5.072, 3.276, 15.267], [4.6, 5.085, 10.69], [10.305, 7.402, 9.447], [3.237, 8.404, 8.15], [6.533, 0.929, 14.853], [3.294, 3.956, 13.338], [1.864, 9.188, 12.869], [3.855, 1.208, 10.938], [7.57, 10.186, 7.449], [9.283, 0.894, 14.501], [2.565, 8.672, 6.676], [9.932, 9.664, 12.009], [9.697, 3.078, 6.607], [7.842, 0.312, 14.097], [5.944, 7.002, 11.603], [5.877, 5.362, 11.593], [2.15, 1.126, 6.076], [9.974, 0.565, 7.513], [9.91, 5.659, 6.483], [6.497, 2.114, 6.836], [3.622, 4.06, 9.928], [7.138, 0.727, 6.266], [8.502, 10.005, 11.282], [8.919, 4.444, 6.955], [8.658, 4.427, 8.574], [4.135, 9.626, 8.779], [7.3, 5.081, 9.235], [5.352, 8.834, 9.577], [2.192, 3.373, 12.25], [6.092, 4.233, 8.451], [8.694, 10.188, 16.691], [2.488, 2.455, 6.972], [8.942, 10.105, 8.332], [6.124, 3.7, 6.908], [1.508, 7.546, 6.193], [8.492, 1.073, 5.421], [7.208, 4.732, 10.856], [8.746, 0.254, 9.848], [9.359, 6.42, 10.243], [3.309, 4.565, 8.437], [6.03, 0.002, 5.32], [0.724, 1.404, 5.343], [4.216, 2.556, 10.048], [3.507, 2.755, 21.989], [5.257, 3.872, 22.27], [0.01, 5.282, 21.789], [5.25, 5.243, 23.739], [8.727, 6.6, 19.777], [6.899, 0.338, 19.658], [7.039, 5.295, 19.65], [7.01, 1.289, 23.38], [7.008, 0.032, 21.798], [8.637, 1.388, 19.778], [1.756, 10.492, 23.752], [5.229, 1.603, 16.31], [7.004, 8.006, 21.981], [5.178, 9.301, 20.033], [1.83, 9.418, 20.17], [10.42, 1.558, 17.966], [1.789, 8.097, 18.589], [3.548, 0.441, 19.681], [10.493, 5.473, 19.638], [1.89, 2.835, 18.139], [3.495, 5.283, 21.789], [8.545, 2.773, 18.281], [8.761, 3.87, 22.273], [8.754, 5.245, 23.74], [4.493, 5.764, 14.963], [3.909, 0.245, 15.534], [8.762, 10.493, 23.75], [5.258, 10.493, 23.753], [5.255, 9.123, 22.28], [3.365, 5.362, 19.647], [3.504, 0.031, 21.796], [3.629, 7.036, 18.457], [0.01, 2.756, 21.991], [3.501, 6.534, 23.374], [1.758, 3.873, 22.277], [0.006, 0.328, 19.689], [0.009, 0.033, 21.792], [0.003, 8.007, 21.984], [5.261, 2.436, 23.8], [1.75, 7.686, 23.804], [8.768, 4.041, 20.083], [5.202, 4.519, 20.105], [5.253, 1.362, 20.001], [3.509, 1.286, 23.38], [7.086, 9.299, 18.254], [8.81, 9.407, 20.176], [1.027, 0.232, 15.832], [1.76, 2.435, 23.807], [5.255, 7.683, 23.802], [7.702, 9.214, 14.582], [6.263, 6.72, 18.493], [7.002, 6.536, 23.369], [0.133, 6.9, 18.094], [7.0, 5.282, 21.785], [5.176, 8.353, 18.227], [8.755, 9.124, 22.276], [0.009, 1.284, 23.38], [1.778, 1.441, 19.724], [1.698, 6.602, 20.01], [8.958, 8.174, 18.552], [7.011, 2.756, 21.986], [8.751, 7.685, 23.801], [8.278, 7.681, 16.621], [1.695, 4.053, 20.033], [1.753, 9.124, 22.277], [3.503, 8.006, 21.99], [5.857, 4.672, 13.062], [2.038, 8.229, 16.41], [1.754, 5.244, 23.751], [8.759, 2.436, 23.807], [3.583, 1.77, 17.796], [0.003, 6.537, 23.374], [2.539, 9.971, 16.349], [9.921, 0.934, 16.24], [4.834, 9.521, 13.59], [0.731, 3.361, 12.844], [1.312, 3.32, 16.169], [0.888, 0.856, 13.368], [7.332, 4.326, 17.921], [3.024, 4.484, 17.907], [3.365, 9.653, 18.025], [6.698, 5.814, 16.174], [10.327, 8.034, 15.231], [6.783, 1.587, 17.781], [0.118, 9.365, 18.324], [5.847, 8.688, 16.273], [10.321, 4.202, 17.986], [2.359, 5.752, 15.966], [9.733, 5.185, 12.163]]}, "structure_after_r2SCAN": {"cell_angstrom": [10.5, 10.5, 29.0], "elements": "O Si O O O Si Si Si Si O O Si O O O O Si O O O O O O Si O Si O O O O O Si O O O O Si O O Si O O Si O Si Si O O O Si Si Si Si O Si Si O Si O O O Si Si O O O O O O O O O O Hf O O O Hf Hf Hf O O O Hf O O O O Hf Hf Hf Hf O Hf Hf O O O O O Hf Hf O O O Hf Hf Hf O O O O O O O Hf O O O O O O O Hf O O Hf Hf Hf O O Hf O O O O Hf O O O O O O Hf Al Al Sr O O Sr O O O Sr Sr O O O O Sr Sr", "tags": "10011101111111000001100011010111011110101011100001010001110100000111000122221112212121111111212211222121222122221112111221121212211122112211221211111111111111111", "positions_angstrom": [[4.482, 0.617, 12.035], [4.524, 10.298, 5.856], [1.972, 4.996, 6.402], [3.29, 0.097, 9.752], [1.999, 4.198, 10.6], [4.115, 4.524, 13.913], [3.104, 3.962, 6.972], [0.472, 8.468, 12.104], [6.378, 7.798, 10.186], [0.705, 8.132, 10.54], [0.032, 7.211, 13.04], [6.652, 9.272, 15.896], [2.156, 1.793, 11.606], [7.32, 0.409, 12.08], [4.598, 0.019, 7.494], [3.506, 0.895, 5.193], [0.924, 6.164, 6.867], [7.426, 4.479, 6.249], [9.435, 8.549, 8.566], [9.024, 5.261, 14.89], [6.781, 6.65, 9.103], [1.912, 10.171, 6.798], [0.801, 6.593, 8.436], [9.848, 1.529, 6.2], [8.248, 2.807, 15.817], [9.376, 4.008, 15.813], [3.828, 8.836, 5.632], [7.612, 8.613, 10.789], [4.62, 3.964, 6.305], [4.468, 3.495, 15.116], [4.389, 5.132, 10.699], [10.249, 7.368, 9.43], [3.237, 8.404, 8.15], [5.907, 1.149, 14.494], [2.882, 3.941, 13.055], [1.626, 9.31, 12.832], [3.582, 1.218, 10.914], [7.57, 10.186, 7.449], [8.658, 0.946, 14.116], [2.565, 8.672, 6.676], [9.638, 9.573, 12.117], [9.697, 3.078, 6.607], [7.16, 0.453, 13.716], [5.838, 7.007, 11.554], [5.696, 5.38, 11.552], [2.15, 1.126, 6.076], [9.974, 0.565, 7.513], [9.91, 5.659, 6.483], [6.497, 2.114, 6.836], [3.474, 4.067, 9.924], [7.138, 0.727, 6.266], [8.32, 9.985, 11.205], [8.919, 4.444, 6.955], [8.658, 4.427, 8.574], [4.135, 9.626, 8.779], [7.286, 5.084, 9.229], [5.323, 8.865, 9.599], [1.794, 3.367, 11.961], [6.092, 4.233, 8.451], [7.872, 10.335, 16.283], [2.488, 2.455, 6.972], [8.942, 10.105, 8.332], [6.124, 3.7, 6.908], [1.508, 7.546, 6.193], [8.492, 1.073, 5.421], [7.051, 4.743, 10.856], [8.745, 0.243, 9.833], [9.268, 6.384, 10.193], [3.309, 4.565, 8.437], [6.03, 0.002, 5.32], [0.724, 1.404, 5.343], [4.078, 2.583, 10.127], [2.618, 2.82, 21.508], [4.368, 3.936, 21.79], [-0.879, 5.346, 21.308], [4.361, 5.307, 23.259], [7.868, 6.64, 19.334], [6.032, 0.401, 19.214], [6.152, 5.37, 19.162], [6.121, 1.353, 22.899], [6.119, 0.097, 21.317], [7.787, 1.434, 19.356], [0.867, 10.557, 23.271], [4.496, 1.684, 15.886], [6.116, 8.07, 21.5], [4.36, 9.37, 19.556], [0.954, 9.482, 19.69], [9.578, 1.667, 17.559], [0.938, 8.138, 18.133], [2.69, 0.541, 19.215], [9.623, 5.521, 19.152], [1.023, 2.912, 17.653], [2.606, 5.347, 21.308], [7.674, 2.821, 17.878], [7.872, 3.935, 21.793], [7.865, 5.31, 23.26], [3.809, 5.959, 14.551], [3.108, 0.393, 15.103], [7.874, 10.558, 23.269], [4.369, 10.558, 23.273], [4.366, 9.188, 21.8], [2.474, 5.418, 19.144], [2.615, 0.096, 21.316], [2.834, 7.149, 18.144], [-0.879, 2.82, 21.51], [2.612, 6.598, 22.893], [0.869, 3.938, 21.796], [-0.839, 0.379, 19.223], [-0.88, 0.098, 21.312], [-0.886, 8.072, 21.503], [4.372, 2.5, 23.319], [0.861, 7.75, 23.323], [7.89, 4.097, 19.62], [4.312, 4.606, 19.607], [4.389, 1.436, 19.576], [2.62, 1.351, 22.899], [6.259, 9.381, 17.78], [7.936, 9.457, 19.711], [0.254, 0.288, 15.562], [0.871, 2.5, 23.326], [4.366, 7.748, 23.321], [6.918, 9.363, 14.18], [5.502, 6.818, 17.966], [6.113, 6.601, 22.889], [-0.74, 6.96, 17.622], [6.111, 5.346, 21.304], [4.354, 8.424, 17.753], [7.866, 9.188, 21.796], [-0.88, 1.349, 22.9], [0.916, 1.513, 19.262], [0.811, 6.653, 19.541], [8.087, 8.207, 18.122], [6.122, 2.821, 21.506], [7.862, 7.75, 23.32], [7.459, 7.826, 16.161], [0.807, 4.101, 19.541], [0.864, 9.188, 21.796], [2.614, 8.071, 21.509], [5.54, 4.754, 13.046], [1.274, 8.284, 15.995], [0.865, 5.308, 23.27], [7.87, 2.501, 23.326], [2.733, 1.896, 17.371], [-0.886, 6.602, 22.893], [1.805, 10.033, 15.939], [9.118, 1.049, 15.866], [4.071, 9.316, 13.394], [0.34, 3.419, 12.567], [0.359, 3.356, 15.656], [0.462, 0.998, 13.224], [6.453, 4.357, 17.486], [2.004, 4.661, 17.365], [2.566, 9.739, 17.58], [6.219, 5.788, 15.64], [9.522, 8.475, 14.922], [5.922, 1.627, 17.401], [-0.748, 9.407, 17.852], [5.007, 8.92, 15.814], [9.387, 4.292, 17.48], [1.48, 5.866, 15.204], [9.319, 5.235, 12.23]]}, "run_times": ["melt and quench of 2 cells with the learned potential PET-MAD, 64 runs (161 atoms): 2,512 to 5,317 s each on 4 vCPUs (AMD EPYC, Intel Xeon).", "r²SCAN relaxation, 128 runs (161 atoms): 124 to 1,238 s each on 16 vCPUs (AMD EPYC, Intel Xeon).", "HSE06 single point, 4 runs (161 atoms): 548 to 778 s each on 16 vCPUs (AMD EPYC, Intel Xeon)."]}